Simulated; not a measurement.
{"series": "A metal's adatom takes a ligand from the terrace and desorbs (the metal and its face: Ti on Ti(0001); the element that it takes: Cl; its other ligands, which are O atoms: 0; the atoms of that element on the cell's terrace: 4)", "what_changes": "the atoms of that element that it already has", "about": "These values are gathered from the members' own records, and the series may have further members that aren't given here. A pair of members is compared in the methods that have both. The methods disagree on it if two put it in opposite orders, each by more than any stated margin, and it's otherwise too close to tell if one is within that margin. Signs are counted likewise. A percentage is null where the mean size is within the margin. Agreement between methods doesn't show that they're right.", "quantities": [{"quantity": "the barrier to the ligand's uptake, from the lowest earlier minimum, in eV", "methods_and_checks": ["Plane-wave PAW DFT on slabs in the DFT code, with no zero-point terms. A learned potential proposed the structures, r²SCAN+rVV10 converged them, and any other method is a single point on those. This sort of step hasn't been checked against measurements. In a related check of 14 measured bonds of H, O, Cl and I atoms to metals, r²SCAN+rVV10 overbound by a mean 12% (28% in the four with a halogen), where RPBE erred by 5%. The methods' agreement is therefore also counted without them. Each member's path starts from just one arrangement. So a difference of several tenths of an eV, or as much as a barrier itself, may only reflect the side from which the ligand comes, or a missed path."], "members": [{"member": "1", "note": "Its own record lists a doubt. It counts from a form of the surface 0.17 eV below the prepared one.", "rev-vdW-DF2": 0.09}, {"member": "2", "note": "Its own record lists a doubt. It counts from a form of the surface 0.12 eV below the prepared one. One of its adsorbed product's ligands still sits in a hollow of the terrace."}, {"member": "3", "note": "Only a part of the step has a saddle. It counts from a form of the surface 0.27 eV below the prepared one. One of its adsorbed product's ligands still sits in a hollow of the terrace."}]}, {"quantity": "the reaction energy of the ligand's uptake, to the lowest adsorbed product found, in eV", "methods_and_checks": ["Plane-wave PAW DFT on slabs in the DFT code, with no zero-point terms. A learned potential proposed the structures, r²SCAN+rVV10 converged them, and any other method is a single point on those. This sort of step hasn't been checked against measurements. In a related check of 14 measured bonds of H, O, Cl and I atoms to metals, r²SCAN+rVV10 overbound by a mean 12% (28% in the four with a halogen), where RPBE erred by 5%. The methods' agreement is therefore also counted without them."], "members": [{"member": "1", "note": "Its own record lists a doubt. It counts from a form of the surface 0.17 eV below the prepared one.", "r²SCAN+rVV10": 0.04}, {"member": "2", "note": "Its own record lists a doubt. It counts from a form of the surface 0.12 eV below the prepared one. One of its adsorbed product's ligands still sits in a hollow of the terrace.", "r²SCAN+rVV10": 0.18}, {"member": "3", "note": "Its own record lists a doubt. It counts from a form of the surface 0.27 eV below the prepared one. One of its adsorbed product's ligands still sits in a hollow of the terrace.", "r²SCAN+rVV10": 0.3, "rev-vdW-DF2": 0.27, "RPBE": 0.3}]}, {"quantity": "the desorption energy of the lowest adsorbed product found, in eV", "methods_and_checks": ["Plane-wave PAW DFT on slabs in the DFT code, with no zero-point terms. A learned potential proposed the structures, r²SCAN+rVV10 converged them, and any other method is a single point on those. This sort of step hasn't been checked against measurements. In a related check of 14 measured bonds of H, O, Cl and I atoms to metals, r²SCAN+rVV10 overbound by a mean 12% (28% in the four with a halogen), where RPBE erred by 5%. The methods' agreement is therefore also counted without them."], "members": [{"member": "1", "note": "Its own record lists a doubt.", "r²SCAN+rVV10": 4.7, "rev-vdW-DF2": 5.14, "RPBE": 3.64}, {"member": "2", "note": "Its own record lists a doubt. One of its adsorbed product's ligands still sits in a hollow of the terrace.", "r²SCAN+rVV10": 4.92, "rev-vdW-DF2": 5.08, "RPBE": 3.21}, {"member": "3", "note": "Its own record lists a doubt. One of its adsorbed product's ligands still sits in a hollow of the terrace.", "r²SCAN+rVV10": 5.43, "rev-vdW-DF2": 5.52, "RPBE": 3.23}], "agreement": {"margin": 0.03, "rev-vdW-DF2 against r²SCAN+rVV10": {"on_each_member's_sign": {"agree": 3, "disagree": 0}, "on_each_pair's_order": {"agree": 2, "disagree": 1}, "mean_absolute_difference_as_percent_of_the_mean_size": 4.6, "mean_absolute_difference_in_changes_between_members_as_percent_of_their_mean_size": 47.9}, "RPBE against r²SCAN+rVV10": {"on_each_member's_sign": {"agree": 3, "disagree": 0}, "on_each_pair's_order": {"agree": 0, "disagree": 2, "too_close_to_tell": 1}, "mean_difference": -1.66, "mean_absolute_difference_as_percent_of_the_mean_size": 33.0, "mean_absolute_difference_in_changes_between_members_as_percent_of_their_mean_size": 156.2}}}, {"quantity": "the reaction energy, to the product in the gas, in eV", "methods_and_checks": ["Plane-wave PAW DFT on slabs in the DFT code, with no zero-point terms. A learned potential proposed the structures, r²SCAN+rVV10 converged them, and any other method is a single point on those. This sort of step hasn't been checked against measurements. In a related check of 14 measured bonds of H, O, Cl and I atoms to metals, r²SCAN+rVV10 overbound by a mean 12% (28% in the four with a halogen), where RPBE erred by 5%. The methods' agreement is therefore also counted without them."], "members": [{"member": "1", "note": "Its own record lists a doubt. It counts from a form of the surface 0.17 eV below the prepared one.", "r²SCAN+rVV10": 4.75, "rev-vdW-DF2": 4.93, "RPBE": 3.41}, {"member": "2", "note": "Its own record lists a doubt. It counts from a form of the surface 0.12 eV below the prepared one. One of its adsorbed product's ligands still sits in a hollow of the terrace.", "r²SCAN+rVV10": 5.11, "rev-vdW-DF2": 5.23, "RPBE": 3.43}, {"member": "3", "note": "Its own record lists a doubt. It counts from a form of the surface 0.27 eV below the prepared one. One of its adsorbed product's ligands still sits in a hollow of the terrace.", "r²SCAN+rVV10": 5.73, "rev-vdW-DF2": 5.79, "RPBE": 3.52}], "agreement": {"margin": 0.03, "rev-vdW-DF2 against r²SCAN+rVV10": {"on_each_member's_sign": {"agree": 3, "disagree": 0}, "on_each_pair's_order": {"agree": 3, "disagree": 0}, "mean_difference": 0.12, "mean_absolute_difference_as_percent_of_the_mean_size": 2.3, "mean_absolute_difference_in_changes_between_members_as_percent_of_their_mean_size": 12.2}, "RPBE against r²SCAN+rVV10": {"on_each_member's_sign": {"agree": 3, "disagree": 0}, "on_each_pair's_order": {"agree": 2, "disagree": 0, "too_close_to_tell": 1}, "mean_difference": -1.74, "mean_absolute_difference_as_percent_of_the_mean_size": 33.5, "mean_absolute_difference_in_changes_between_members_as_percent_of_their_mean_size": 88.8}}}]}